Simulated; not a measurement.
{"series": "Knocking Cl, kicked with any ligands of its own, off bare W(110), along the normal, after a modification (added Cl)", "what_changes": "the coverage, and with it the site", "about": "These values are gathered from the members' own records, and the series may have further members that aren't given here. A pair of members is compared in the methods that have both. The methods disagree on it if two put it in opposite orders, each by more than any stated margin, and it's otherwise too close to tell if one is within that margin. Signs are counted likewise. A percentage is null where the mean size is within the margin. Agreement between methods doesn't show that they're right.", "quantities": [{"quantity": "the least kick that takes it off, in eV", "methods_and_checks": ["Molecular dynamics in r²SCAN in VASP, on few k-points, with each threshold found to within 3%. Where surfaces are compared, each has one site, chosen for its few bonds to the host, and beside a foreign atom if any is. It needn't be the easiest site. A group's atoms all get the same velocity, and the threshold for a recoil of just one of them could be quite different. A sample was searched again in other functionals. Three thresholds in r²SCAN were checked against electron-beam damage. A threshold's largest part is the energy to free an atom, which was checked by 24 elements' cohesive energies, without zero-point or spin–orbit terms. In r²SCAN those are a mean of 0.36 eV (6%) off, and the differences between elements 0.51 eV (25%), of which 94% have the right sign. The three thresholds meet the marks that were set beforehand, but those differences miss theirs, of 20%, so a comparison between elemental solids is rough."], "members": [{"member": "1 in the cell, or 1.2 per nm²: Cl from atom 60, with 3 bonds to W", "r²SCAN": 4.32}, {"member": "3 in the cell, or 3.5 per nm²: Cl from atom 60, with 3 bonds to W", "r²SCAN": 4.36}, {"member": "4 in the cell, or 4.7 per nm²: Cl from atom 60, with 3 bonds to W", "r²SCAN": 4.33}, {"member": "6 in the cell, or 7.1 per nm²: Cl from atom 63, with 3 bonds to W", "note": "Its own record lists doubts.", "r²SCAN": 4.16}, {"member": "9 in the cell, or 10.6 per nm²: Cl from atom 60, with 1 bond to W", "note": "Its own record lists doubts.", "r²SCAN": 3.59}, {"member": "12 in the cell, or 14.2 per nm²: Cl from atom 71, with 1 bond to W", "r²SCAN": 4.52}]}, {"quantity": "the frozen removal energy, in eV", "methods_and_checks": ["In VASP, on few k-points. The energy to take the kicked atoms far away with every atom frozen, theirs and the slab's, as single points on the r²SCAN structure. The slab and the free atoms are each neutral, and each the lowest that a few starting spins led to. The other methods start from r²SCAN's electronic states, and only rVV10 has long-range dispersion. Nothing relaxes, so it's more than a desorption energy. It can't be measured."], "members": [{"member": "1 in the cell, or 1.2 per nm²: Cl from atom 60, with 3 bonds to W", "r²SCAN": 4.26, "r²SCAN+rVV10": 4.43, "PBEsol": 4.59, "RPBE": 3.73}, {"member": "3 in the cell, or 3.5 per nm²: Cl from atom 60, with 3 bonds to W", "r²SCAN": 4.28, "r²SCAN+rVV10": 4.47, "PBEsol": 4.64, "RPBE": 3.77}, {"member": "4 in the cell, or 4.7 per nm²: Cl from atom 60, with 3 bonds to W", "r²SCAN": 4.26, "r²SCAN+rVV10": 4.45, "PBEsol": 4.59, "RPBE": 3.69}, {"member": "6 in the cell, or 7.1 per nm²: Cl from atom 63, with 3 bonds to W", "note": "Its own record lists doubts.", "r²SCAN": 4.01, "r²SCAN+rVV10": 4.22, "PBEsol": 4.32, "RPBE": 3.48}, {"member": "9 in the cell, or 10.6 per nm²: Cl from atom 60, with 1 bond to W", "note": "Its own record lists doubts.", "r²SCAN": 3.61, "r²SCAN+rVV10": 3.84, "PBEsol": 3.91, "RPBE": 3.09}, {"member": "12 in the cell, or 14.2 per nm²: Cl from atom 71, with 1 bond to W", "r²SCAN": 4.0, "r²SCAN+rVV10": 4.1, "PBEsol": 4.46, "RPBE": 3.79}], "agreement": {"margin": 0.1, "all methods": {"on_each_member's_sign": {"agree": 6, "disagree": 0}, "on_each_pair's_order": {"agree": 8, "disagree": 1, "too_close_to_tell": 6}}, "r²SCAN+rVV10 against r²SCAN": {"on_each_member's_sign": {"agree": 6, "disagree": 0}, "on_each_pair's_order": {"agree": 11, "disagree": 0, "too_close_to_tell": 4}, "mean_difference": 0.182, "mean_absolute_difference_as_percent_of_the_mean_size": 4.5, "mean_absolute_difference_in_changes_between_members_as_percent_of_their_mean_size": 17.6}, "PBEsol against r²SCAN": {"on_each_member's_sign": {"agree": 6, "disagree": 0}, "on_each_pair's_order": {"agree": 11, "disagree": 0, "too_close_to_tell": 4}, "mean_difference": 0.348, "mean_absolute_difference_as_percent_of_the_mean_size": 8.6, "mean_absolute_difference_in_changes_between_members_as_percent_of_their_mean_size": 21.7}, "RPBE against r²SCAN": {"on_each_member's_sign": {"agree": 6, "disagree": 0}, "on_each_pair's_order": {"agree": 8, "disagree": 0, "too_close_to_tell": 7}, "mean_difference": -0.478, "mean_absolute_difference_as_percent_of_the_mean_size": 11.8, "mean_absolute_difference_in_changes_between_members_as_percent_of_their_mean_size": 42.7}}}]}